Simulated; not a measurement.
{"formula": "CsCa(CO3)F", "space_group": "P-62m", "property": "refractive index and optical absorption", "method": {"name": "r²SCAN by independent particles, moved to HSE06's gap, without excitons, local fields, phonons or spin–orbit coupling", "program": "dft", "known_error": "In our tests on 54 crystals with direct gaps over 1.2 eV, it missed the refractive index measured below the gap by 3% on average, while Abbe numbers were about a quarter too high, and absorption near the edge was often only half the measured."}, "notes": ["Local fields, which are strong in a molecule or a molecular ion, would lower the index most along its bonds, and can halve the birefringence, though they hardly changed a carbonate's.", "The onsets share the error of HSE06's gap. In our tests on 19 crystals other than halides to which it gave over 6 eV, HSE06 missed the measured gap, mostly an edge of absorption, by 0.65 eV on average, and was usually too narrow.", "The remaining notes are on the crystal's structure and ground state.", "The gap in r²SCAN is typically 20 to 30% too narrow, by our tests."], "values": {"refractive_index_at_long_wavelengths": 1.59, "electronic_permittivity": 2.52, "refractive_index_at_589_nm": 1.6, "refractive_index_at_589_nm_by_polarisation": {"across c": 1.63, "along c": 1.53}, "birefringence_at_long_wavelengths": 0.097, "birefringence_at_589_nm": 0.103, "abbe_number": 69, "onset_of_direct_absorption_at_1_per_μm_eV": 7.59, "onset_above_band_gap_eV": 1.21, "onset_of_direct_absorption_at_10_per_μm_eV": 8.24, "direct_absorption_at_589_nm_per_μm": 0, "efficiency_of_an_ideal_solar_cell_0.5_μm_thick_by_direct_absorption_percent": 0.0}, "structure": {"cell": {"a": 9.282, "c": 4.549}, "sites": [["Cs", "3f", 0.279, 0, 0], ["Ca", "3g", 0.6135, 0, 0.5], ["C", "1b", 0, 0, 0.5], ["C", "2d", "1/3", "2/3", 0.5], ["O", "3g", 0.8614, 0, 0.5], ["O", "6k", 0.2068, 0.5183, 0.5], ["F", "3f", 0.6158, 0, 0]], "relaxed_in": "r²SCAN", "starting_structure": "a measured one from the Crystallography Open Database"}, "ground_state": {"method": "r²SCAN", "program": "dft", "energy_above_hull_meV_per_atom": 0, "magnetic_order": "none"}, "notes_on_the_results": {"notes": ["Every transition is moved up by 1.18 eV, which makes the least direct gap 6.38 eV, as in HSE06. That is also its band gap.", "The transition across r²SCAN's least direct gap, at Γ, is forbidden or nearly so: its Kane energy 2|p|²/m is under 0.01 eV. The first transition at that point whose mean Kane energy is 1 eV or more lies 1.63 eV higher.", "Direct absorption that is under 1 per μm, but can still matter in a thick piece, begins at the least direct gap of 6.38 eV.", "Some polarisation reaches 1 per μm at 7.56 eV, and each has done so by 7.73 eV. But they don't all reach it at once until 8.08 eV. By axis, it is first reached at 7.56 eV across c and 7.72 eV along c.", "Up to 13 eV, the mean ε₂, smoothed, has peaks of 1.8 at 8.4 eV, 4.7 at 9.0 eV, 2.3 at 9.7 eV and 2.1 at 11.7 eV."]}, "run_times": {"this_property": ["HSE06 single point with band energies (21 atoms, 16 k-points, bands at 2 k-points): 15 s on 16 vCPUs (AMD EPYC).", "r²SCAN single point with independent-particle optics, 2 runs (21 atoms, 54 k-points): 24 s (1 k-point for the optics, 58 empty bands) and 7.1 min (85 empty bands) on 4 vCPUs (AMD EPYC).", "Together these used 34 vCPU-minutes."]}}